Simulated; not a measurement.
{"formula": "Zr6NiBi2", "space_group": "P-62m", "property": "orbital make-up of the electronic states", "method": {"name": "r²SCAN, with Löwdin's projections of the states", "program": "our DFT code", "known_error": "In our tests on 61 crystals, our DFT code and VASP agreed within 0.05 eV on a centre and 1 point on a share nine times in ten, but another choice of orbitals often changes a share by 10 to 60% of itself, and typically moves a centre by 0.1 eV, or by 0.3 for an early metal's d and 0.7 for a metal's p."}, "notes": ["Our DFT code projects the states on free atoms' orbitals, made orthogonal by Löwdin's method, and our own script averages over energy, so counts and shares are approximate.", "A shell's centre is the mean energy of the middle 80% of its filled states, over all its element's atoms, and its marks are the means around their 10% and 90% points. Its count includes its share of the bonds, so a formally empty shell has one too.", "Energies are from the Fermi level, and states are counted down to −12 eV, or −17 for Zr 4d, Bi 6s and Bi 6p. A shell may have gaps between its marks, so its centre is a mean and needn't be a level. Weight in a distant band can pull a mark far out, and the centre too.", "Densities of states are of both spins, and are converged to about 5%, except beside narrow peaks and in dips. Those at the Fermi level are averaged over about 0.1 eV, so beside a steep edge they take in its tail.", "The rest of the states lies in shells that aren't named, such as most elements' outer s, or in no orbital, as between the atoms. Most metals' empty p shells aren't projected on, so their neighbours' counts and shares take in part of that weight.", "These states are calculated without spin–orbit coupling, which would split Bi 6p."], "values": {"filled_shells": {"Zr 4d": {"electrons_per_atom": 3.1, "centre_eV": -1.61, "lower_mark_eV": -4.0, "upper_mark_eV": -0.3}, "Ni 3d": {"electrons_per_atom": 8.7, "centre_eV": -2.52, "lower_mark_eV": -3.0, "upper_mark_eV": -1.4}, "Bi 6s": {"electrons_per_atom": 1.6, "centre_eV": -11.76, "lower_mark_eV": -12.3, "upper_mark_eV": -9.8}, "Bi 6p": {"electrons_per_atom": 3.6, "centre_eV": -3.51, "lower_mark_eV": -5.0, "upper_mark_eV": -1.5}}, "states_at_the_fermi_level_per_eV_per_atom": 0.72, "mean_states_per_eV_per_atom_in_ranges_from_the_fermi_level": {"−1.5 to 0 eV": 1.06, "−0.3 to 0 eV": 0.7, "0 to 0.3 eV": 0.66, "0 to 1.5 eV": 0.8}, "shares_at_the_fermi_level_percent": {"Zr 4d": 83, "Ni 3d": 7, "Bi 6p": 2, "the rest": 8}, "states_at_the_fermi_level_per_eV_per_atom_of_its_element": {"Zr 4d": 0.9, "Ni 3d": 0.47, "Bi 6s": 0.006, "Bi 6p": 0.064}}, "structure": {"cell": {"a": 7.87, "c": 3.718}, "sites": [["Zr", "3f", 0.3957, 0, 0], ["Zr", "3g", 0.7646, 0, 0.5], ["Ni", "1a", 0, 0, 0], ["Bi", "2d", "1/3", "2/3", 0.5]], "relaxed_in": "r²SCAN", "starting_structure": "a calculated one from the Materials Project"}, "ground_state": {"method": "r²SCAN", "program": "our DFT code", "energy_above_hull_meV_per_atom": 0, "magnetic_order": "none"}, "notes_on_the_results": {"notes": ["Within 1.5 eV of the Fermi level the density of states, per eV and atom and averaged over about 0.1 eV, is highest (1.56) at −0.55 eV. It stays above half of that from −1.63 to −0.28 eV, which reaches beyond those 1.5 eV. Within 1.5 eV of the Fermi level it is lowest (0.54) at +0.70 eV."]}, "run_times": {"this_property": ["Our DFT code, r²SCAN single point with density of states (9 atoms, 250 k-points, 1,800-point k-mesh for the density of states): 26 s on 16 vCPUs (AMD EPYC)."]}}